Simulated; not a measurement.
{"formula": "La2YScO", "space_group": "P4/mmm", "property": "relaxed structure and formation energy", "method": {"name": "r²SCAN+rVV10", "program": "dft"}, "notes": ["A learned potential took the relaxation's first steps, and DFT finished it. No distortion of lower symmetry was looked for, except any that an order of spins or orbitals brings, so the crystal may be unstable against one.", "The hull is built from a list of measured and predicted phases of these elements, in the same method. Most of those were relaxed by a learned potential and then loosely by DFT, which in a few left the potential's cell as it was.", "In our tests the cohesive energies of 22 transition metals missed by 0.4 eV per atom on average, and a compound carries its elements' errors in proportion.", "The states at the Fermi level are averaged over about 0.1 eV.", "Our list of phases has no other structure of this formula, so none was compared."], "structure": {"cell": {"a": 5.423, "c": 4.238}, "sites": [["La", "2e", 0, 0.5, 0.5], ["Y", "1a", 0, 0, 0], ["Sc", "1c", 0.5, 0.5, 0], ["O", "1d", 0.5, 0.5, 0.5]], "relaxed_in": "r²SCAN+rVV10", "before_relaxation": {"source": "a calculated one from the Alexandria database", "space_group": "P4/mmm", "cell": {"a": 5.417, "c": 4.304}, "sites": [["La", "2e", 0, 0.5, 0.5], ["Y", "1a", 0, 0, 0], ["Sc", "1c", 0.5, 0.5, 0], ["O", "1d", 0.5, 0.5, 0.5]]}}, "values": {"formation_energy_eV_per_atom": -1.275, "energy_above_hull_meV_per_atom": 36, "cohesive_energy_eV_per_atom": 5.25, "band_gap_eV": 0.0, "states_at_fermi_level_per_eV_per_atom": 0.7, "unenhanced_sommerfeld_coefficient_mJ_per_K2_per_mol_of_atoms": 1.66, "density_g_per_cm3": 5.7, "volume_Å3_per_atom": 24.93, "magnetic_order": "none", "dimensions_of_bonding": 3, "is_polar": false, "nearest_neighbours_Å": {"Sc–O": 2.12, "La–O": 2.71, "La–Y": 3.44}, "neighbours": {"La": "2 O at 2.71 Å (180° apart), 4 Y at 3.44 Å, 4 Sc at 3.44 Å and 4 La at 3.83 Å", "Y": "8 La at 3.44 Å and 4 Sc at 3.83 Å", "Sc": "2 O at 2.12 Å (180° apart), 8 La at 3.44 Å and 4 Y at 3.83 Å", "O": "2 Sc at 2.12 Å (180° apart) and 4 La at 2.71 Å [OSc₂La₄ octahedron]"}, "lowest_mixture_of_other_formulas": [{"formula": "La", "share_of_atoms": 0.4}, {"formula": "Sc2O", "space_group": "I4_1/amd", "share_of_atoms": 0.273, "formation_energy_eV_per_atom": -2.188, "structure_is_from": "OQMD"}, {"formula": "Y3ScO6", "space_group": "R-3", "share_of_atoms": 0.182, "formation_energy_eV_per_atom": -3.925, "structure_is_by_analogy": true}, {"formula": "Y", "share_of_atoms": 0.145}], "energy_above_that_mixture_meV_per_atom": 36}, "notes_on_the_results": {"notes": ["The formation energy is relative to double hcp La, hcp Y (ferromagnetic in r²SCAN+rVV10, unlike the real metal; the moments lower that metal by about 40 meV per Y atom), hcp Sc (ferromagnetic in r²SCAN+rVV10, unlike the real metal; the moments lower that metal by about 40 meV per Sc atom) and O₂ molecules.", "No lower state came from starting with parallel or opposed spins."], "on_the_method": {"known_error": "On compounds with a large volume per atom in our tests, it missed measured formation enthalpies by 0.06 eV per atom and volumes by 1.7% on average. Its competing phases and elements may have used any of our builds. Put on one zero, their energies agreed within 0.13 meV per atom in nine of ten, but about one magnetic run in fifty ended in another state."}}, "run_times": {"relaxation_and_ground_state": ["The learned potential PET-MAD, first guess at the structure, which DFT may not use (5 atoms): 13 s on 4 vCPUs (AMD EPYC).", "r²SCAN+rVV10 single point, 11 runs: from 7 s (5 atoms, 250 k-points, light settings) to 22 s (10 atoms, 150 k-points, spin-polarised, light settings) on 4 vCPUs (AMD EPYC), summing to 2.2 min.", "r²SCAN+rVV10 single point (10 atoms, 160 k-points, spin-polarised, light settings): 12 s on 16 vCPUs (AMD EPYC).", "r²SCAN+rVV10 relaxation (5 atoms, 300 k-points, 5 steps): 15 s on 4 vCPUs (AMD EPYC).", "r²SCAN+rVV10 relaxation (5 atoms, 686 k-points, 5 steps): 8 s on 16 vCPUs (AMD EPYC).", "r²SCAN+rVV10 single point with band energies (5 atoms, 350 k-points, bands at 183 k-points): 13 s on 4 vCPUs (AMD EPYC).", "Together these used 17 vCPU-minutes."]}}